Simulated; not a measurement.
{"formula": "TaCl4", "space_group": "C2/m", "property": "relaxed structure and ground state", "method": {"name": "BEEF-vdW", "program": "VASP 6.6.1", "in_general": "The crystal is relaxed with density functional theory in VASP, a plane-wave PAW code, using BEEF-vdW, a nonlocal van der Waals functional that was trained on molecules, solids and surfaces, with spin. DFT starts from a learned potential's guess (PET-MAD or PET-OMat) where that lies near the starting structure, and from the starting structure too where the guess goes far. A few collinear magnetic orders are tried wherever a moment survives, and the relaxation keeps the starting symmetry unless such an order lowers it. All this is at 0 K, for perfectly ordered crystals, without zero-point energy, spin–orbit coupling or a Hubbard U. VASP gives the energies, forces and stresses, and our own optimiser moves the atoms and the cell, with the stress corrected for the finite cutoff."}, "values": {"volume_Å3_per_atom": 27.46, "density_g_per_cm3": 3.9, "formation_energy_eV_per_atom": -1.436, "band_gap_eV": 1.23, "least_direct_gap_eV": 1.24, "magnetic_order": "none"}, "structure": {"cell": {"a": 12.52, "b": 6.881, "c": 8.437, "beta": 130.92}, "sites": [["Ta", "4g", 0, 0.2183, 0], ["Cl", "4i", 0.2033, 0, 0.1783], ["Cl", "4i", 0.3239, 0, 0.8454], ["Cl", "8j", 0.0206, 0.2435, 0.293]], "relaxed_in": "BEEF-vdW", "starting_structure": "a measured one from the Crystallography Open Database", "before_relaxation": {"space_group": "C2/m", "cell": {"a": 11.898, "b": 6.775, "c": 8.145, "beta": 131.53}, "sites": [["Ta", "4g", 0, 0.2203, 0], ["Cl", "4i", 0.2129, 0, 0.1855], ["Cl", "4i", 0.3129, 0, 0.8363], ["Cl", "8j", 0.023, 0.2438, 0.3017]]}}, "measured": ["Measured at an unlisted temperature: a = 11.898 Å, b = 6.775 Å, c = 8.145 Å and β = 131.53° (Zeitschrift für Kristallographie 211, 818, 1996; COD 8103875). The relaxed volume is 11.7% larger. In the measured cell, the relaxed fractional coordinates put every atom within 0.10 Å of its measured place."], "notes_on_the_results": {"notes": ["Relaxed TaCl₄: space group C2/m, 10 atoms in the primitive cell, 27.46 Å³ per atom, 3.90 g/cm³", "Neighbours: Ta has 6 Cl (2 at 2.32, 2 at 2.45 and 2 at 2.56 Å) and 1 Ta at 3.00 Å [TaCl₆ octahedron, uneven bonds, angles 82 to 104°]. Cl1 has 2 Ta at 2.45 Å (76° apart). Cl2 has 2 Ta at 2.56 Å (98° apart). Cl3 has 1 Ta at 2.32 Å.", "The strongest bonds, judged by their lengths, form chains, and the shortest contact between those is Cl–Cl at 3.84 Å.", "Formation energy: −1.436 eV per atom, from bcc Ta (space group Im-3m) and Cl₂ molecules.", "Magnetism: no moments. No lower state came from starting with parallel or opposed spins.", "Band gap (BEEF-vdW): 1.23 eV, indirect, from a point near k = (0.44, 0.11, 0.22) to Γ. The least direct gap is 1.24 eV, at Γ. Here k is in the reciprocal axes of the conventional cell."]}, "run_times": {"this_calculation": ["VASP, BEEF-vdW single point, 3 runs (10 atoms, 24 k-points, light settings): from 40 s to 78 s (spin-polarised) on 16 vCPUs, summing to 3.2 min.", "The learned potential PET-OMat, finite-difference Hessian to precondition DFT's relaxation, 2 runs (10 atoms): 8 to 9 s each on 4 vCPUs (Intel Xeon).", "VASP, BEEF-vdW relaxation, 2 runs (10 atoms): 3.1 min (24 k-points, 5 steps) and 6.4 min (100 k-points, 3 steps) on 16 vCPUs.", "VASP, BEEF-vdW single point with band energies (10 atoms, 45 k-points, bands at 91 k-points): 4.1 min on 16 vCPUs (AMD EPYC).", "Together these used 4.5 vCPU-hours."]}}